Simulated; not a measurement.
{"formula": "C24H20N6O2", "space_group": "P-1", "property": "spin–orbit splittings at the band edges", "method": {"name": "r²SCAN with spin–orbit coupling", "program": "dft", "known_error": "In our tests on 11 semiconductors with no atom heavier than tellurium, r²SCAN's split-off energies were typically 5% under the measured ones (in Carrier and Wei, arXiv:cond-mat/0403409), while its gaps are usually too narrow, and its spin splittings have had only one test against measurement (Sakano et al., arXiv:1205.3005)."}, "notes": ["The bands, and so the gap, were made self-consistent with spin–orbit coupling, with no atom moved.", "The crystal has an inversion, which with time reversal keeps every level twofold, so no band's spins are split.", "Coordinates of k are in the reciprocal axes of the conventional cell."], "caution": "The crystal's structure or ground state is in some doubt; see the notes after the results.", "structure": {"cell": {"a": 7.023, "b": 8.891, "c": 9.116, "alpha": 116.9, "beta": 90.93, "gamma": 109.73}, "sites": [["C", "2i", 0.0351, 0.0684, 0.3885], ["C", "2i", 0.1567, 0.968, 0.5641], ["C", "2i", 0.1556, 0.5376, 0.6998], ["C", "2i", 0.1908, 0.0382, 0.4531], ["C", "2i", 0.1784, 0.4641, 0.8014], ["C", "2i", 0.2466, 0.5787, 0.975], ["C", "2i", 0.2503, 0.3272, 0.0315], ["C", "2i", 0.2523, 0.824, 0.9254], ["C", "2i", 0.2826, 0.5104, 0.0887], ["C", "2i", 0.2824, 0.7632, 0.0359], ["C", "2i", 0.3526, 0.6246, 0.2623], ["C", "2i", 0.3596, 0.3884, 0.2948], ["H", "2i", 0.0609, 0.1192, 0.2995], ["H", "2i", 0.1074, 0.4504, 0.5646], ["H", "2i", 0.1452, 0.319, 0.742], ["H", "2i", 0.1929, 0.2259, 0.8995], ["H", "2i", 0.2545, 0.8483, 0.6645], ["H", "2i", 0.2786, 0.9672, 0.9727], ["H", "2i", 0.3414, 0.0705, 0.4199], ["H", "2i", 0.3377, 0.8619, 0.1679], ["H", "2i", 0.3797, 0.7688, 0.322], ["H", "2i", 0.3977, 0.3415, 0.3783], ["O", "2i", 0.3118, 0.939, 0.6236], ["N", "2i", 0.1921, 0.7146, 0.759], ["N", "2i", 0.2879, 0.2654, 0.1327], ["N", "2i", 0.3911, 0.565, 0.365]], "relaxed_in": "r²SCAN+rVV10", "starting_structure": "a measured one from the Crystallography Open Database"}, "values": {"r²SCAN_gap_without_the_coupling_eV": 1.89, "r²SCAN_gap_with_the_coupling_eV": 1.89, "valence_top_at": "near k = (0.33, 0.08, −0.33)", "conduction_bottom_at": "zone-boundary point k = (0.5, −0.5, 0)", "valence_spin_splitting_meV": 0, "valence_spin_splitting_coefficient_α_eV_Å": 0, "conduction_spin_splitting_meV": 0, "conduction_spin_splitting_coefficient_α_eV_Å": 0}, "ground_state": {"method": "r²SCAN+rVV10", "program": "dft", "energy_above_hull_meV_per_atom": 230, "magnetic_order": "none"}, "notes_on_the_results": {"notes": ["Without the coupling, neither edge is a threefold level that lies clear of the other bands, so no split-off energy is given.", "The remaining notes are on the crystal's structure and ground state.", "Its volume ends 8% smaller than in the measured structure from which it began. The calculation leaves out thermal and zero-point expansion.", "In our tests on crystals of molecules, so narrow a gap in r²SCAN+rVV10 was typically 25 to 40% narrower than HSE06's, which may itself be too narrow."]}, "run_times": {"this_property": ["r²SCAN single point, 2 runs (52 atoms): 7 s (24 k-points) and 19 s (96 k-points) on 16 vCPUs.", "r²SCAN single point with band energies, 3 runs (52 atoms, 24 k-points): from 9 s (bands at 15 k-points) to 19 s (bands at 107 k-points) on 16 vCPUs, summing to 42 s.", "r²SCAN+SOC single point with band energies (52 atoms, 24 k-points, with a search for the band edges over many further k-points): 72 s on 16 vCPUs (Intel Xeon).", "Together these used 37 vCPU-minutes."]}}